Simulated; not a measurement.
{"material": "amorphous Al₀.₅Ga₀.₅O₁.₀₉N₀.₂₇ on Ge", "family": "amorphous insulators on silicon, germanium and other cubic channels", "design": {"channel": "Ge", "host": "Al", "guest": "Ga", "share": 0.5, "nitrogen": 0.2}, "what": "one periodic stack of amorphous Al₀.₅Ga₀.₅O₁.₀₉N₀.₂₇ and Ge(001), with two interfaces", "formula": "Al34Ga34Ge88N22O85", "method": "A stack is periodic, with two abrupt interfaces on Ge(001), and has no native oxide, interlayer, hydrogen or fixed charge. The insulator has just enough extra anions to take the electrons of the faces' cut bonds. The insulator was melted and quenched between the faces by the learned potential PET-MAD, with every mass set to 25 u, under restraints that keep the channel whole, its back bonds free of anions, the anions apart and the film unpolarised. Then r²SCAN relaxed it for up to about eight steps at one k-point, with the channel's inner planes held, and lined up the two sides by the potentials at their atoms. The insulator's edges are medians over 6 cells of the glass alone, which PET-MAD quenched and r²SCAN relaxed. They are from PBE0 with 1/ε∞ of exact exchange, in one snapshot of PET-MAD's zero-point and 300 K vibrations. The channel's edges are HSE06's at r²SCAN's lattice, with the valence edge raised as spin–orbit coupling raises r²SCAN's. The code is our DFT code, but for the channel's lattice and spin–orbit shift and the glass's ε∞, which are VASP's.", "check_against_measurements": {"summary": "This method failed its check, against internal photoemission from one group on 12 channels and photoemission from seven groups on silicon. Between channels, a change in the insulator's conduction edge over the channel's valence edge was 0.68 eV off (root mean square), where 0.5 was allowed and predicting no change gives 0.70. A change of insulator was 0.69 eV off for electrons, against 0.64, and 0.87 for holes, against 0.92. Without silica, both were about twice as far off as predicting no change. Against internal photoemission, the conduction edges of insulators other than silica lay 0.5 eV too low on silicon, on average, and 0.5 eV too high on germanium. Barriers for holes were 0.7 eV too high on average, and Al₂O₃'s and HfO₂'s on silicon 0.9 to 2.3 eV too high. Nine of the alloy channels weren't compared, SiGe among them. The channel's gap, which the barrier for electrons subtracts, is unchecked, as are the density, the permittivity and the bonds.", "properties": {}}, "caveats": ["The potential feels no long-range field, and it sets where the ions near the interface end up, and so the interface's dipole. Melting eight pairs again in r²SCAN moved their mean barriers by up to 0.7 eV, and the standard errors leave that out.", "A stack has a gap if r²SCAN gives it over 0.3 eV at its one k-point. The others are averaged in, and the mean is unsound if they are the majority.", "By our own rule, a cell is partly crystallised if its cations' strongest Bragg peak is over half a perfect crystal's. Glassy ones have 0.15 to 0.4 of it, and some lie between.", "The hybrid's gaps of these glasses can miss those of real films by about 2 eV either way. Silica's is 9.9 eV against a measured 8.9 (Afanas'ev and Stesmans, 2000)."], "against_photoemission": "This very pair wasn't compared. In the check's Al₂O₃ on Ge, the insulator's conduction edge over the channel's valence edge is 0.58 eV above one group's measured value, and the barrier for holes is 0.48 eV above what follows from that group's gap of the insulator. Nitrogen moves the valence edge, and this design may miss by another amount.", "this_stack": {"electron_barrier_ev": 0.25, "hole_barrier_ev": 3.994, "r2scan_gap_at_one_k_point_ev": 0.283}, "mean_of_all_stacks": {"electron_barrier_ev": 0.91, "hole_barrier_ev": 3.332, "percent_with_a_gap": 70.0}, "partly_crystallised": false, "strongest_bragg_peak_of_the_cations": 0.183, "mean_atom_of_the_channel_faces": {"bonds_to_insulator_anions": 2.0, "bonds_to_insulator_cations": 0.25, "bonds_along_the_face": 0.0, "share_with_under_four_bonds": 0.0}, "largest_force_left_ev_angstrom": 0.189, "quench_ps": 14.4, "structure_from_learned_potential": {"lattice_angstrom": [[11.361, 0.0, 0.0], [0.0, 11.361, 0.0], [0.0, 0.0, 33.791]], "sites_fractional": [["Ge", 0.0318, 0.04, 0.4229], ["Ge", 0.2422, 0.2403, 0.4152], ["Ge", 0.0435, 0.5247, 0.4136], ["Ge", 0.2477, 0.7375, 0.425], ["Ge", 0.5271, 0.0228, 0.4197], ["Ge", 0.7355, 0.2295, 0.4221], ["Ge", 0.5267, 0.5277, 0.427], ["Ge", 0.7531, 0.714, 0.4279], ["Ge", 0.1416, 0.3814, 0.3725], ["Ge", 0.3903, 0.1288, 0.3766], ["Ge", 0.1343, 0.8845, 0.3833], ["Ge", 0.3899, 0.6352, 0.3811], ["Ge", 0.6246, 0.3762, 0.3823], ["Ge", 0.8825, 0.1299, 0.379], ["Ge", 0.6431, 0.8716, 0.3839], ["Ge", 0.8847, 0.6266, 0.3782], ["Ge", 0.0029, 0.2559, 0.336], ["Ge", 0.256, 0.0028, 0.3378], ["Ge", 0.0061, 0.7594, 0.3384], ["Ge", 0.2659, 0.5108, 0.3355], ["Ge", 0.5049, 0.259, 0.3359], ["Ge", 0.7572, 0.9995, 0.3383], ["Ge", 0.5107, 0.7595, 0.3384], ["Ge", 0.7523, 0.5003, 0.3385], ["Ge", 0.125, 0.125, 0.2942], ["Ge", 0.375, 0.375, 0.2942], ["Ge", 0.125, 0.625, 0.2942], ["Ge", 0.375, 0.875, 0.2942], ["Ge", 0.625, 0.125, 0.2942], ["Ge", 0.875, 0.375, 0.2942], ["Ge", 0.625, 0.625, 0.2942], ["Ge", 0.875, 0.875, 0.2942], ["Ge", 0.0, 0.0, 0.2522], ["Ge", 0.25, 0.25, 0.2522], ["Ge", 0.0, 0.5, 0.2522], ["Ge", 0.25, 0.75, 0.2522], ["Ge", 0.5, 0.0, 0.2522], ["Ge", 0.75, 0.25, 0.2522], ["Ge", 0.5, 0.5, 0.2522], ["Ge", 0.75, 0.75, 0.2522], ["Ge", 0.125, 0.375, 0.2101], ["Ge", 0.375, 0.125, 0.2101], ["Ge", 0.125, 0.875, 0.2101], ["Ge", 0.375, 0.625, 0.2101], ["Ge", 0.625, 0.375, 0.2101], ["Ge", 0.875, 0.125, 0.2101], ["Ge", 0.625, 0.875, 0.2101], ["Ge", 0.875, 0.625, 0.2101], ["Ge", 0.0, 0.25, 0.1681], ["Ge", 0.25, 0.0, 0.1681], ["Ge", 0.0, 0.75, 0.1681], ["Ge", 0.25, 0.5, 0.1681], ["Ge", 0.5, 0.25, 0.1681], ["Ge", 0.75, 0.0, 0.1681], ["Ge", 0.5, 0.75, 0.1681], ["Ge", 0.75, 0.5, 0.1681], ["Ge", 0.125, 0.125, 0.1261], ["Ge", 0.375, 0.375, 0.1261], ["Ge", 0.125, 0.625, 0.1261], ["Ge", 0.375, 0.875, 0.1261], ["Ge", 0.625, 0.125, 0.1261], ["Ge", 0.875, 0.375, 0.1261], ["Ge", 0.625, 0.625, 0.1261], ["Ge", 0.875, 0.875, 0.1261], ["Ge", 0.0072, 0.9938, 0.084], ["Ge", 0.2504, 0.2456, 0.0834], ["Ge", 0.001, 0.5046, 0.0827], ["Ge", 0.2461, 0.7473, 0.0814], ["Ge", 0.504, 0.9966, 0.0837], ["Ge", 0.7438, 0.2529, 0.084], ["Ge", 0.5059, 0.4947, 0.0841], ["Ge", 0.7511, 0.7484, 0.0816], ["Ge", 0.1265, 0.375, 0.0426], ["Ge", 0.3741, 0.1139, 0.0423], ["Ge", 0.1154, 0.8658, 0.0363], ["Ge", 0.3826, 0.6177, 0.0434], ["Ge", 0.6251, 0.3761, 0.0377], ["Ge", 0.8814, 0.1288, 0.0492], ["Ge", 0.6305, 0.8788, 0.0393], ["Ge", 0.8783, 0.6276, 0.0377], ["Ge", 0.9764, 0.2703, 0.0048], ["Ge", 0.2696, 0.9686, 0.9996], ["Ge", 0.9619, 0.7739, 0.9871], ["Ge", 0.2759, 0.4732, 0.0026], ["Ge", 0.4863, 0.2455, 0.9985], ["Ge", 0.7785, 0.0009, 0.0034], ["Ge", 0.484, 0.7623, 0.001], ["Ge", 0.7697, 0.4902, 0.9956], ["Al", 0.989, 0.9408, 0.8551], ["N", 0.1326, 0.1511, 0.4422], ["N", 0.9386, 0.3039, 0.6619], ["Ga", 0.7296, 0.6394, 0.636], ["O", 0.5491, 0.5343, 0.7428], ["O", 0.0958, 0.532, 0.774], ["O", 0.029, 0.0986, 0.677], ["O", 0.0109, 0.1982, 0.5956], ["O", 0.3077, 0.6801, 0.896], ["O", 0.62, 0.3256, 0.7557], ["O", 0.3803, 0.8233, 0.6211], ["O", 0.3083, 0.7554, 0.4749], ["Al", 0.0831, 0.5309, 0.8357], ["O", 0.8671, 0.074, 0.5408], ["O", 0.2317, 0.5422, 0.9598], ["O", 0.5056, 0.8567, 0.7563], ["O", 0.6361, 0.4349, 0.5312], ["N", 0.4946, 0.1909, 0.9471], ["Ga", 0.2305, 0.3079, 0.861], ["O", 0.9996, 0.5741, 0.6899], ["Al", 0.698, 0.5406, 0.4988], ["Al", 0.0076, 0.2239, 0.7095], ["O", 0.005, 0.9711, 0.8014], ["O", 0.1421, 0.6262, 0.437], ["O", 0.0035, 0.4348, 0.4522], ["Ga", 0.2375, 0.0626, 0.5548], ["Al", 0.6274, 0.1176, 0.9269], ["O", 0.4296, 0.7519, 0.8252], ["O", 0.2226, 0.6164, 0.8273], ["Ga", 0.5069, 0.0396, 0.5717], ["Al", 0.8345, 0.2084, 0.8639], ["Ga", 0.8325, 0.8082, 0.7343], ["O", 0.2352, 0.8416, 0.7973], ["N", 0.989, 0.1698, 0.9639], ["Al", 0.5947, 0.3141, 0.5611], ["Al", 0.3523, 0.176, 0.6454], ["Ga", 0.3625, 0.6413, 0.5104], ["O", 0.0939, 0.0689, 0.5258], ["Ga", 0.3732, 0.7928, 0.9282], ["Al", 0.6189, 0.6227, 0.9237], ["O", 0.2386, 0.2307, 0.5324], ["Al", 0.5126, 0.4346, 0.7836], ["Ga", 0.4203, 0.8846, 0.4953], ["O", 0.7277, 0.2136, 0.9019], ["Ga", 0.5379, 0.2004, 0.7321], ["Ga", 0.8132, 0.3989, 0.6432], ["Al", 0.3124, 0.4274, 0.6393], ["O", 0.2756, 0.7059, 0.5559], ["O", 0.4672, 0.6813, 0.6891], ["O", 0.7376, 0.0025, 0.7727], ["N", 0.34, 0.9028, 0.8846], ["O", 0.4975, 0.3292, 0.8231], ["O", 0.8265, 0.4797, 0.7518], ["Ga", 0.486, 0.4408, 0.8656], ["Ga", 0.9156, 0.1474, 0.6376], ["O", 0.3298, 0.4641, 0.6907], ["N", 0.9654, 0.8265, 0.5463], ["Al", 0.5888, 0.9701, 0.7847], ["N", 0.1936, 0.4144, 0.5985], ["O", 0.5108, 0.7101, 0.9498], ["Ga", 0.7002, 0.5501, 0.7251], ["O", 0.2194, 0.2014, 0.9056], ["N", 0.1371, 0.2704, 0.7371], ["O", 0.406, 0.2197, 0.7019], ["O", 0.1178, 0.8955, 0.7196], ["O", 0.574, 0.4903, 0.9052], ["O", 0.2792, 0.0142, 0.6667], ["O", 0.4885, 0.7505, 0.5241], ["O", 0.097, 0.8093, 0.8645], ["O", 0.4684, 0.1274, 0.8646], ["O", 0.2209, 0.2772, 0.661], ["Al", 0.0653, 0.8223, 0.5895], ["Ga", 0.6163, 0.7574, 0.5605], ["O", 0.8437, 0.7554, 0.4681], ["N", 0.7872, 0.04, 0.6242], ["O", 0.8066, 0.2549, 0.8159], ["Al", 0.4093, 0.5648, 0.7207], ["O", 0.725, 0.1046, 0.968], ["N", 0.7319, 0.6524, 0.5401], ["O", 0.2683, 0.3175, 0.4638], ["Ga", 0.2748, 0.3183, 0.7129], ["N", 0.8586, 0.3649, 0.9799], ["O", 0.5987, 0.9199, 0.8336], ["O", 0.4425, 0.3135, 0.5447], ["Al", 0.9089, 0.3699, 0.4839], ["O", 0.2823, 0.2136, 0.8164], ["Ga", 0.9767, 0.9547, 0.5131], ["O", 0.9505, 0.2563, 0.8932], ["Al", 0.7033, 0.8694, 0.8717], ["O", 0.7091, 0.7097, 0.8064], ["O", 0.4454, 0.5088, 0.4742], ["Ga", 0.8762, 0.0869, 0.7957], ["Al", 0.9875, 0.1692, 0.546], ["N", 0.82, 0.9281, 0.6994], ["O", 0.2924, 0.506, 0.5314], ["O", 0.8593, 0.8906, 0.977], ["N", 0.5991, 0.6911, 0.6114], ["N", 0.3363, 0.4059, 0.8905], ["O", 0.8544, 0.8381, 0.8571], ["Al", 0.8575, 0.7202, 0.8188], ["Ga", 0.8635, 0.7295, 0.5205], ["O", 0.7273, 0.5904, 0.9584], ["O", 0.1069, 0.5551, 0.8894], ["N", 0.6567, 0.5984, 0.4502], ["Ga", 0.787, 0.3198, 0.7667], ["Al", 0.3092, 0.2928, 0.576], ["N", 0.3801, 0.9687, 0.5443], ["O", 0.0967, 0.669, 0.6038], ["Ga", 0.845, 0.2414, 0.9425], ["Al", 0.26, 0.7648, 0.8496], ["Ga", 0.3693, 0.2813, 0.9278], ["Ga", 0.8708, 0.902, 0.6485], ["Ga", 0.7863, 0.0687, 0.7228], ["Al", 0.5754, 0.6872, 0.8322], ["O", 0.6275, 0.1575, 0.5614], ["O", 0.9516, 0.6228, 0.8449], ["N", 0.3666, 0.8547, 0.9797], ["Al", 0.0247, 0.6893, 0.8904], ["N", 0.4199, 0.9669, 0.451], ["Al", 0.2493, 0.5412, 0.9092], ["Ga", 0.1497, 0.2923, 0.789], ["Ga", 0.9754, 0.5837, 0.7429], ["O", 0.4089, 0.3166, 0.6213], ["O", 0.7175, 0.3652, 0.5973], ["O", 0.0086, 0.279, 0.5108], ["N", 0.8825, 0.1881, 0.7452], ["N", 0.4858, 0.0707, 0.627], ["Al", 0.229, 0.5705, 0.5799], ["O", 0.651, 0.1323, 0.6996], ["O", 0.7217, 0.5099, 0.672], ["Al", 0.1269, 0.9727, 0.6759], ["Al", 0.0601, 0.1682, 0.9165], ["O", 0.6405, 0.9275, 0.5634], ["Al", 0.7419, 0.0477, 0.5691], ["O", 0.6298, 0.128, 0.4409], ["O", 0.9502, 0.9794, 0.462], ["O", 0.8572, 0.7402, 0.64], ["O", 0.6349, 0.7269, 0.8817], ["O", 0.5326, 0.5401, 0.8232], ["O", 0.3614, 0.3475, 0.9817], ["Ga", 0.3668, 0.3873, 0.5013], ["Ga", 0.485, 0.9725, 0.8719], ["O", 0.0758, 0.0334, 0.888], ["Ga", 0.7739, 0.4951, 0.5645], ["O", 0.9903, 0.7287, 0.9385], ["Ga", 0.0879, 0.8622, 0.77], ["Ga", 0.9839, 0.6293, 0.6406], ["Ga", 0.2318, 0.0126, 0.9043], ["O", 0.79, 0.2939, 0.4653], ["Ga", 0.631, 0.0434, 0.653], ["Al", 0.1501, 0.2293, 0.4898], ["O", 0.8474, 0.4815, 0.5137], ["Al", 0.3163, 0.8423, 0.5739], ["O", 0.3444, 0.5704, 0.6187], ["O", 0.3549, 0.4475, 0.7666], ["O", 0.5442, 0.9088, 0.678], ["O", 0.0329, 0.896, 0.6371], ["Ga", 0.4531, 0.679, 0.6335], ["Al", 0.3729, 0.7903, 0.7788], ["Al", 0.5608, 0.7907, 0.7107], ["O", 0.506, 0.1058, 0.7788], ["O", 0.8665, 0.5311, 0.6121], ["O", 0.6253, 0.971, 0.9052], ["O", 0.1833, 0.9162, 0.5801], ["N", 0.1069, 0.3707, 0.8329], ["Al", 0.4362, 0.1888, 0.8194], ["O", 0.2117, 0.0334, 0.9569], ["O", 0.6997, 0.7166, 0.7179], ["Ga", 0.0896, 0.3178, 0.6266], ["N", 0.9413, 0.7395, 0.7685], ["Al", 0.4101, 0.945, 0.6515], ["Al", 0.2491, 0.5599, 0.7802], ["O", 0.2752, 0.1522, 0.5988], ["O", 0.3266, 0.6661, 0.7509], ["O", 0.8689, 0.0612, 0.8504]]}, "structure_after_r2scan": {"lattice_angstrom": [[11.361, 0.0, 0.0], [0.0, 11.361, 0.0], [0.0, 0.0, 33.791]], "sites_fractional": [["Ge", 0.0256, 0.0458, 0.4244], ["Ge", 0.2432, 0.2295, 0.4139], ["Ge", 0.0519, 0.5074, 0.4164], ["Ge", 0.2379, 0.7341, 0.4216], ["Ge", 0.541, 0.0227, 0.4238], ["Ge", 0.7342, 0.2453, 0.4155], ["Ge", 0.5105, 0.5289, 0.4263], ["Ge", 0.7445, 0.7119, 0.4266], ["Ge", 0.1449, 0.3711, 0.3712], ["Ge", 0.3936, 0.1158, 0.3789], ["Ge", 0.125, 0.8876, 0.3842], ["Ge", 0.3831, 0.636, 0.3793], ["Ge", 0.6105, 0.3798, 0.3795], ["Ge", 0.8821, 0.133, 0.3785], ["Ge", 0.6423, 0.8704, 0.3842], ["Ge", 0.8847, 0.6148, 0.382], ["Ge", 0.0016, 0.2541, 0.3345], ["Ge", 0.254, 0.9994, 0.3378], ["Ge", 0.002, 0.7528, 0.3394], ["Ge", 0.2625, 0.5089, 0.3345], ["Ge", 0.4972, 0.2519, 0.3354], ["Ge", 0.7563, 0.9999, 0.3379], ["Ge", 0.5098, 0.7596, 0.3376], ["Ge", 0.7498, 0.4995, 0.3381], ["Ge", 0.125, 0.125, 0.2942], ["Ge", 0.375, 0.375, 0.2942], ["Ge", 0.125, 0.625, 0.2942], ["Ge", 0.375, 0.875, 0.2942], ["Ge", 0.625, 0.125, 0.2942], ["Ge", 0.875, 0.375, 0.2942], ["Ge", 0.625, 0.625, 0.2942], ["Ge", 0.875, 0.875, 0.2942], ["Ge", 0.0, 0.0, 0.2522], ["Ge", 0.25, 0.25, 0.2522], ["Ge", 0.0, 0.5, 0.2522], ["Ge", 0.25, 0.75, 0.2522], ["Ge", 0.5, 0.0, 0.2522], ["Ge", 0.75, 0.25, 0.2522], ["Ge", 0.5, 0.5, 0.2522], ["Ge", 0.75, 0.75, 0.2522], ["Ge", 0.125, 0.375, 0.2101], ["Ge", 0.375, 0.125, 0.2101], ["Ge", 0.125, 0.875, 0.2101], ["Ge", 0.375, 0.625, 0.2101], ["Ge", 0.625, 0.375, 0.2101], ["Ge", 0.875, 0.125, 0.2101], ["Ge", 0.625, 0.875, 0.2101], ["Ge", 0.875, 0.625, 0.2101], ["Ge", 0.0, 0.25, 0.1681], ["Ge", 0.25, 0.0, 0.1681], ["Ge", 0.0, 0.75, 0.1681], ["Ge", 0.25, 0.5, 0.1681], ["Ge", 0.5, 0.25, 0.1681], ["Ge", 0.75, 0.0, 0.1681], ["Ge", 0.5, 0.75, 0.1681], ["Ge", 0.75, 0.5, 0.1681], ["Ge", 0.125, 0.125, 0.1261], ["Ge", 0.375, 0.375, 0.1261], ["Ge", 0.125, 0.625, 0.1261], ["Ge", 0.375, 0.875, 0.1261], ["Ge", 0.625, 0.125, 0.1261], ["Ge", 0.875, 0.375, 0.1261], ["Ge", 0.625, 0.625, 0.1261], ["Ge", 0.875, 0.875, 0.1261], ["Ge", 0.0025, 0.9968, 0.0843], ["Ge", 0.2471, 0.2475, 0.0834], ["Ge", 0.9982, 0.5059, 0.0825], ["Ge", 0.2429, 0.7489, 0.0816], ["Ge", 0.4998, 0.9987, 0.0836], ["Ge", 0.7401, 0.2552, 0.0842], ["Ge", 0.5021, 0.4968, 0.084], ["Ge", 0.7479, 0.7499, 0.0818], ["Ge", 0.1178, 0.3719, 0.0418], ["Ge", 0.3667, 0.1136, 0.0418], ["Ge", 0.1091, 0.8673, 0.0364], ["Ge", 0.3759, 0.6176, 0.0428], ["Ge", 0.6175, 0.3761, 0.0369], ["Ge", 0.8748, 0.1301, 0.0486], ["Ge", 0.6226, 0.8771, 0.0389], ["Ge", 0.8698, 0.6256, 0.0373], ["Ge", 0.966, 0.2682, 0.0033], ["Ge", 0.2604, 0.9694, 0.9992], ["Ge", 0.9522, 0.7745, 0.9881], ["Ge", 0.2653, 0.4738, 0.0028], ["Ge", 0.4741, 0.2468, 0.9981], ["Ge", 0.7689, 0.0009, 0.0039], ["Ge", 0.4731, 0.7625, 0.0002], ["Ge", 0.7595, 0.4892, 0.9951], ["Al", 0.9682, 0.9395, 0.8538], ["N", 0.1239, 0.161, 0.4433], ["N", 0.9095, 0.2994, 0.66], ["Ga", 0.706, 0.635, 0.6374], ["O", 0.5221, 0.5296, 0.7412], ["O", 0.07, 0.5315, 0.7729], ["O", 0.9987, 0.0945, 0.6758], ["O", 0.9818, 0.1959, 0.5938], ["O", 0.2878, 0.6778, 0.8952], ["O", 0.5938, 0.3211, 0.7543], ["O", 0.3605, 0.8155, 0.618], ["O", 0.309, 0.7598, 0.4708], ["Al", 0.0606, 0.5301, 0.8361], ["O", 0.8455, 0.0632, 0.54], ["O", 0.2185, 0.5406, 0.9597], ["O", 0.4802, 0.8538, 0.7546], ["O", 0.6316, 0.4187, 0.5259], ["N", 0.4799, 0.1911, 0.9465], ["Ga", 0.2096, 0.306, 0.86], ["O", 0.9677, 0.5703, 0.6896], ["Al", 0.6814, 0.5359, 0.4953], ["Al", 0.9782, 0.2213, 0.7079], ["O", 0.9811, 0.9678, 0.7995], ["O", 0.1439, 0.6179, 0.4383], ["O", 0.0318, 0.4166, 0.4606], ["Ga", 0.2088, 0.0405, 0.5564], ["Al", 0.6126, 0.1157, 0.9275], ["O", 0.4063, 0.7483, 0.8234], ["O", 0.1983, 0.6163, 0.8265], ["Ga", 0.4818, 0.0373, 0.5671], ["Al", 0.8153, 0.2079, 0.8627], ["Ga", 0.8018, 0.8059, 0.7349], ["O", 0.2111, 0.8399, 0.7959], ["N", 0.9739, 0.1682, 0.9618], ["Al", 0.5777, 0.3066, 0.5572], ["Al", 0.3198, 0.1724, 0.639], ["Ga", 0.3387, 0.6381, 0.5084], ["O", 0.0726, 0.0574, 0.5289], ["Ga", 0.3553, 0.7892, 0.9278], ["Al", 0.6018, 0.6189, 0.923], ["O", 0.2102, 0.2832, 0.5238], ["Al", 0.4863, 0.4326, 0.7824], ["Ga", 0.4018, 0.8875, 0.4941], ["O", 0.7116, 0.211, 0.9016], ["Ga", 0.5099, 0.1972, 0.7302], ["Ga", 0.7854, 0.3952, 0.6418], ["Al", 0.2853, 0.429, 0.6367], ["O", 0.229, 0.7019, 0.5502], ["O", 0.4395, 0.6759, 0.6882], ["O", 0.7117, 0.9975, 0.7713], ["N", 0.319, 0.8984, 0.8837], ["O", 0.4715, 0.3266, 0.8215], ["O", 0.7992, 0.4768, 0.7514], ["Ga", 0.4642, 0.439, 0.8642], ["Ga", 0.8875, 0.1438, 0.6357], ["O", 0.3007, 0.4583, 0.6885], ["N", 0.9413, 0.8179, 0.5466], ["Al", 0.5628, 0.9664, 0.7836], ["N", 0.1628, 0.4171, 0.5981], ["O", 0.4943, 0.7058, 0.9489], ["Ga", 0.6733, 0.5467, 0.7246], ["O", 0.201, 0.1991, 0.904], ["N", 0.1074, 0.2705, 0.7353], ["O", 0.3785, 0.2156, 0.7002], ["O", 0.0963, 0.8938, 0.7175], ["O", 0.5554, 0.4887, 0.903], ["O", 0.2489, 0.0142, 0.6606], ["O", 0.444, 0.7513, 0.5345], ["O", 0.0754, 0.8073, 0.8636], ["O", 0.4387, 0.1246, 0.863], ["O", 0.1893, 0.2647, 0.6578], ["Al", 0.0443, 0.8147, 0.5888], ["Ga", 0.591, 0.7526, 0.5615], ["O", 0.8273, 0.7552, 0.4688], ["N", 0.7593, 0.0359, 0.6234], ["O", 0.7824, 0.2533, 0.8147], ["Al", 0.3801, 0.5584, 0.7198], ["O", 0.7117, 0.1015, 0.9678], ["N", 0.7009, 0.6471, 0.5385], ["O", 0.2658, 0.3355, 0.4542], ["Ga", 0.2442, 0.3081, 0.7087], ["N", 0.85, 0.3653, 0.9784], ["O", 0.5739, 0.9172, 0.8325], ["O", 0.4262, 0.3089, 0.5431], ["Al", 0.8972, 0.3806, 0.484], ["O", 0.2576, 0.2126, 0.8141], ["Ga", 0.955, 0.945, 0.5128], ["O", 0.9339, 0.2556, 0.8905], ["Al", 0.68, 0.868, 0.8705], ["O", 0.6872, 0.7084, 0.8049], ["O", 0.4307, 0.5132, 0.475], ["Ga", 0.8519, 0.0839, 0.7941], ["Al", 0.9664, 0.1605, 0.5438], ["N", 0.7928, 0.9232, 0.6988], ["O", 0.2814, 0.5041, 0.5327], ["O", 0.8507, 0.8915, 0.9776], ["N", 0.5776, 0.6835, 0.6118], ["N", 0.3158, 0.4033, 0.8896], ["O", 0.8313, 0.838, 0.8561], ["Al", 0.8354, 0.7181, 0.8185], ["Ga", 0.84, 0.7194, 0.5206], ["O", 0.7112, 0.5857, 0.9572], ["O", 0.087, 0.5535, 0.8895], ["N", 0.6409, 0.6009, 0.4481], ["Ga", 0.7602, 0.3156, 0.7657], ["Al", 0.2815, 0.3014, 0.5707], ["N", 0.3518, 0.9647, 0.5428], ["O", 0.0712, 0.6636, 0.6045], ["Ga", 0.8302, 0.241, 0.9417], ["Al", 0.2392, 0.7636, 0.8493], ["Ga", 0.353, 0.2803, 0.9276], ["Ga", 0.8443, 0.898, 0.6479], ["Ga", 0.7569, 0.0645, 0.721], ["Al", 0.553, 0.6856, 0.8309], ["O", 0.6079, 0.1512, 0.5595], ["O", 0.9299, 0.6224, 0.8452], ["N", 0.3566, 0.855, 0.9787], ["Al", 0.0057, 0.6883, 0.8908], ["N", 0.4731, 0.0018, 0.4693], ["Al", 0.2301, 0.5391, 0.9091], ["Ga", 0.1291, 0.2937, 0.787], ["Ga", 0.9482, 0.582, 0.7427], ["O", 0.3753, 0.3154, 0.6185], ["O", 0.69, 0.3645, 0.5956], ["O", 0.9746, 0.2716, 0.5097], ["N", 0.8532, 0.1838, 0.7435], ["N", 0.4559, 0.0684, 0.6231], ["Al", 0.2002, 0.5692, 0.5779], ["O", 0.6225, 0.1289, 0.6973], ["O", 0.6948, 0.5035, 0.6718], ["Al", 0.0988, 0.9708, 0.6734], ["Al", 0.0419, 0.1676, 0.9142], ["O", 0.6153, 0.9211, 0.5637], ["Al", 0.7188, 0.0391, 0.5676], ["O", 0.6447, 0.1359, 0.4371], ["O", 0.9414, 0.9786, 0.4618], ["O", 0.8323, 0.7359, 0.6403], ["O", 0.6138, 0.7246, 0.8803], ["O", 0.5118, 0.5378, 0.8217], ["O", 0.3496, 0.3479, 0.9811], ["Ga", 0.3449, 0.383, 0.4999], ["Ga", 0.4627, 0.9718, 0.8716], ["O", 0.0568, 0.0312, 0.8864], ["Ga", 0.7478, 0.4953, 0.5631], ["O", 0.977, 0.7292, 0.939], ["Ga", 0.0642, 0.8596, 0.768], ["Ga", 0.958, 0.624, 0.6402], ["Ga", 0.2129, 0.0102, 0.9037], ["O", 0.7829, 0.3362, 0.4549], ["Ga", 0.5999, 0.0414, 0.6503], ["Al", 0.12, 0.2839, 0.4812], ["O", 0.839, 0.4969, 0.5125], ["Al", 0.3031, 0.8248, 0.5689], ["O", 0.3189, 0.5701, 0.616], ["O", 0.3294, 0.4482, 0.7654], ["O", 0.5135, 0.9065, 0.6756], ["O", 0.0056, 0.8948, 0.6353], ["Ga", 0.4302, 0.6734, 0.6327], ["Al", 0.3476, 0.7868, 0.7774], ["Al", 0.5325, 0.7882, 0.7085], ["O", 0.4805, 0.1022, 0.7772], ["O", 0.8404, 0.5274, 0.6114], ["O", 0.6054, 0.9717, 0.9036], ["O", 0.169, 0.9002, 0.5824], ["N", 0.0885, 0.3718, 0.8313], ["Al", 0.4107, 0.1857, 0.8177], ["O", 0.1993, 0.0313, 0.9562], ["O", 0.6715, 0.713, 0.7163], ["Ga", 0.0614, 0.3145, 0.6242], ["N", 0.9155, 0.7376, 0.7674], ["Al", 0.3808, 0.9412, 0.6473], ["Al", 0.2226, 0.5587, 0.7795], ["O", 0.2441, 0.1587, 0.5907], ["O", 0.2993, 0.6637, 0.7493], ["O", 0.8489, 0.0607, 0.8487]]}, "definitions": "The barrier for holes is the channel's valence edge less the insulator's, and that for electrons is the insulator's conduction edge less the channel's. By our own rule, the glass's valence edge passes over one filled level for every 20 anions, which in oxides usually puts it 0.2 to 0.7 eV under the highest, and with nitrogen can put it further. Its conduction edge passes over up to as many empty levels that are spread over fewer than ten atoms.", "run_times": ["r²SCAN and HSE06 on the channel's crystal in our DFT code (8 atoms): 44 s on 16 vCPUs (Intel Xeon).", "melt, quench and vibrations of the glass with PET-MAD, 6 runs (128 atoms): 2,276 to 3,330 s each on 4 vCPUs (AMD EPYC).", "r²SCAN relaxation of the glass in our DFT code, 6 runs (128 atoms): 139 to 602 s each on 16 vCPUs (AMD EPYC, Intel Xeon).", "levels of the glass in our DFT code, once with HSE06 and twice with dielectric-dependent PBE0, 6 runs (128 atoms): 248 to 465 s each on 16 vCPUs (AMD EPYC, Intel Xeon).", "melt and quench of the insulator on the channel with PET-MAD, 10 runs (263 atoms): 758 to 1,492 s each on 16 vCPUs (AMD EPYC, Intel Xeon).", "r²SCAN relaxation of the stack in our DFT code, 10 runs (263 atoms): 304 to 744 s each on 16 vCPUs (AMD EPYC, Intel Xeon)."]}